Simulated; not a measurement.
{"formula": "Mn3Cr(PO4)6", "space_group": "R3", "property": "Bader charges", "method": {"name": "r²SCAN+U (U = 1.7 eV on Mn and 1 eV on Cr), with Bader's analysis of the density", "program": "our DFT code", "known_error": "In our tests on over 100 crystals, our DFT code's and VASP's mean charges of an element differed by 0.01 e in the median, and by about 0.3 e at most, in perchlorates, where our DFT code's match a calculation with all the electrons."}, "notes": ["Sites are numbered by element in the order of the structure's list, and are given only where an element's atoms differ by 0.05 e or more.", "A Bader charge is not an oxidation state: in a salt it's usually smaller, and in an alloy it also counts how the atoms share the space.", "Our own script averages the atoms' charges, and gives any maximum of the density on a bond between two like atoms of a non-metal or metalloid to those atoms.", "The remaining notes are on the crystal's structure and ground state.", "In our tests on oxides, the gap in r²SCAN with a U missed measured ones by 0.5 eV on average, and was about as often too wide as too narrow.", "r²SCAN+U can choose the wrong magnetic order, or give one to a crystal that really has none."], "caution": "The crystal's structure or ground state is in some doubt; see the notes after the results.", "structure": {"cell": {"a": 8.092, "c": 21.354}, "sites": [["Mn", "3a", 0, 0, 0], ["Mn", "3a", 0, 0, 0.2152], ["Mn", "3a", 0, 0, 0.5082], ["Cr", "3a", 0, 0, 0.7213], ["P", "9b", 0.0021, 0.2859, 0.6091], ["P", "9b", 0.0004, 0.7215, 0.1116], ["O", "9b", -0.0175, 0.8114, 0.7704], ["O", "9b", 0.0927, 0.2235, 0.265], ["O", "9b", 0.0858, 0.2179, 0.5573], ["O", "9b", -0.0002, 0.8088, 0.0488], ["O", "9b", 0.1473, 0.4819, 0.3381], ["O", "9b", 0.202, 0.7528, 0.8309], ["O", "9b", 0.1984, 0.7521, 0.1234], ["O", "9b", 0.135, 0.4998, 0.6151]], "relaxed_in": "r²SCAN+U (U = 1.7 eV on Mn and 1 eV on Cr)", "starting_structure": "a calculated one from the Materials Project"}, "values": {"mean_charges_e": {"Mn": 2.17, "Cr": 2.35, "P": 3.9, "O": -1.34}, "charges_of_unlike_sites_e": {"O1": -1.23, "O2": -1.38, "O3": -1.36, "O4": -1.38, "O5": -1.28, "O6": -1.38, "O7": -1.4, "O8": -1.35}, "mean_basin_volumes_Å3": {"Mn": 6.5, "Cr": 6.0, "P": 2.8, "O": 14.6}}, "ground_state": {"method": "r²SCAN+U", "program": "our DFT code", "energy_above_hull_meV_per_atom": 69, "magnetic_order": "ferromagnetic", "kind_of_order_is_decided_in_this_method": false}, "notes_on_the_results": {"notes": ["The basins leave out 3% of the cell, where the density is under 0.001 electrons per bohr³.", "The remaining notes are on the crystal's structure and ground state.", "The crystal's relaxation moved far from the starting structure.", "The magnetic order is undecided, since the lowest states are too close to rank with confidence."]}, "run_times": {"this_property": ["Our DFT code, r²SCAN+U single point with Bader charges (34 atoms, 128 k-points, spin-polarised): 2.8 min on 16 vCPUs (Intel Xeon)."]}}